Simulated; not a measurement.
{"material": "amorphous As₃₄In₉Se₅₇", "family": "infrared chalcogenide glasses", "design": {"base": "Se", "second": "As", "second_percent": 34, "third": "In", "third_percent": 9, "fourth": null, "fourth_percent": 0}, "nominal_atomic_percent": {"As": 34.0, "In": 9.0, "Se": 57.0}, "method": "One cell of this glass, which learned potentials quenched from the melt and DFT then relaxed. One cell's values scatter about the glass's. The melts were cooled under a load, which was chosen to bring six trial glasses near their measured densities. So fast a quench leaves more disorder than a real glass has, and the composition may really crystallise or unmix. VASP then calculated the cells in r²SCAN+rVV10 at one k-point, without spin. A cell counts as relaxed if no force is over 0.15 eV/Å. A learned potential proposes how the ions follow a strain or a field, and directions in which it slides are pinned. That can leave one cell's modulus a fifth too high. The moduli are Voigt's averages, an upper bound. Neighbours are counted within 0.4 Å of the sum of their covalent radii but not across four-membered rings, and their means are over the atoms. The mean bond length averages each kind of bond's median. The formation energy is from the elements' crystals and molecules, whose runs had their own cutoff and k-meshes, with no correction. The electrons' responses are plain r²SCAN's. The spectrum is of independent electrons on a finer mesh, with the empty bands raised by HSE06's shift. Tauc's line is fitted where α is 100,000 to 400,000 per cm. The index is at 1550 nm, from that spectrum alone. The index leaves out the defects' absorption, below the Tauc gap or under 0.25 eV in r²SCAN. A nearly gapless cell's index can be a fifth from the others'.", "check_against_measurements": {"summary": "Against measurements on chalcogenide films and glasses, this method's mean error, and its root-mean-square error in a change, were: density 3% low and 4% (32 cases, and 1 with no value); Young's modulus 14% low and 20% (32 cases); index 7% high and 11% (18 cases); dielectric constant κ 4% high and 24% (8 cases, and 2 with no value); Tauc gap 22% low and 29% (27 cases). Over amorphous materials of all sorts, they were 1% high and 2% for 50 bond lengths, and 1% high and 13% for 53 coordination numbers. Between like materials the Tauc gap did no better than predicting no change. There were too few cases to judge dielectric constant κ. No formation energy or thermal conductivity was compared.", "properties": {"density": {"bar": "met", "least_change_taken_as_resolved": "10%"}, "Young's modulus": {"bar": "missed, with an error in a change of 20%, against a bar of 13% and 44% for predicting no change", "least_change_taken_as_resolved": "22%"}, "refractive index": {"bar": "missed, with an error in a change of 11%, against a bar of 3.5% and 22% for predicting no change", "least_change_taken_as_resolved": "13%"}, "mean bond length": {"bar": "missed, with an error in a change of 2.7% among films, against a bar of 2% and 22% for predicting no change", "least_change_taken_as_resolved": "4%"}, "mean coordination number": {"bar": "missed, with an error in a change of 13% (15% among films), against a bar of 10% and 69% for predicting no change", "least_change_taken_as_resolved": "17%"}}, "failed": {"Tauc gap, between like materials": "an error in a change of 29%, against a bar of 9% and 24% for predicting no change"}}, "atoms_in_the_cell": {"As": 35, "In": 9, "Se": 58}, "density_g_per_cm3": 4.654, "youngs_modulus_gpa": 18.667, "mean_coordination": 2.647, "mean_bond_length_angstrom": 2.491, "formation_energy_ev_per_atom": -0.139, "static_dielectric_constant": 13.847, "refractive_index": 2.88, "tauc_gap_ev": 1.508, "bulk_modulus_gpa": 14.07, "shear_modulus_gpa": 7.298, "electronic_dielectric_constant": 8.061, "hse06_gap_between_levels_at_gamma_ev": 1.348, "failures": [], "structure_from_the_learned_potential": {"cubic_cell_side_angstrom": 14.269, "positions_angstrom": {"As": [[1.849, 11.861, 0.861], [14.138, 11.494, 3.823], [1.834, 3.341, 5.359], [13.165, 13.161, 5.491], [2.621, 7.364, 0.694], [9.793, 13.384, 8.494], [12.323, 3.852, 13.765], [10.676, 13.364, 12.853], [3.419, 5.166, 10.352], [8.372, 6.417, 2.417], [13.697, 1.735, 13.581], [4.654, 1.562, 7.332], [12.544, 11.715, 10.114], [3.299, 9.787, 4.225], [9.949, 6.009, 0.556], [7.04, 10.672, 8.78], [0.732, 10.084, 13.839], [13.638, 7.228, 8.819], [2.268, 5.536, 4.286], [4.182, 14.165, 13.965], [1.395, 4.372, 7.596], [11.686, 9.117, 5.52], [8.708, 2.471, 9.638], [5.065, 3.005, 4.109], [13.305, 3.473, 10.348], [9.682, 1.692, 0.757], [6.709, 5.236, 10.947], [2.329, 8.089, 6.873], [0.737, 11.322, 9.928], [9.762, 8.028, 13.504], [10.416, 8.545, 9.966], [2.914, 9.133, 13.136], [14.177, 4.069, 2.453], [6.084, 7.865, 0.39], [8.771, 4.732, 6.858]], "In": [[6.724, 0.758, 2.296], [2.832, 3.612, 0.547], [6.189, 10.745, 12.234], [4.111, 13.322, 9.872], [2.124, 12.658, 6.893], [8.136, 12.191, 0.767], [9.237, 11.521, 5.162], [7.793, 8.175, 6.121], [10.549, 1.341, 5.92]], "Se": [[6.864, 8.183, 12.438], [10.275, 3.805, 5.23], [11.925, 0.253, 4.005], [7.569, 2.642, 7.488], [0.61, 10.603, 7.635], [1.963, 13.426, 13.303], [10.103, 11.202, 13.733], [1.522, 5.609, 13.776], [0.807, 2.594, 11.771], [5.351, 5.181, 8.898], [7.366, 8.307, 8.707], [1.514, 13.571, 9.54], [4.274, 0.966, 3.121], [4.76, 13.411, 7.214], [7.735, 0.567, 14.066], [11.894, 3.766, 1.89], [0.751, 8.671, 1.537], [14.235, 5.673, 10.587], [4.781, 10.646, 9.913], [14.05, 12.714, 1.771], [5.525, 13.586, 12.047], [11.676, 7.641, 0.719], [8.264, 0.157, 10.064], [1.249, 8.644, 4.786], [0.798, 0.32, 5.785], [8.604, 13.823, 6.399], [12.945, 12.96, 12.161], [2.423, 12.044, 4.22], [4.134, 9.708, 6.5], [14.077, 5.971, 6.763], [7.293, 3.077, 3.307], [6.794, 5.541, 0.716], [10.378, 6.732, 11.544], [10.617, 10.443, 7.207], [7.015, 2.884, 11.294], [11.458, 0.826, 8.319], [11.32, 10.678, 3.682], [11.345, 14.25, 0.733], [10.298, 2.805, 12.965], [6.969, 5.679, 5.621], [0.816, 2.018, 1.365], [10.035, 7.447, 4.957], [4.752, 5.302, 12.387], [3.524, 7.502, 9.865], [13.817, 3.202, 4.621], [7.761, 8.679, 1.928], [4.24, 2.184, 13.24], [4.034, 4.817, 2.684], [11.334, 6.942, 8.343], [6.965, 10.32, 5.009], [12.42, 9.489, 11.054], [14.19, 2.591, 8.278], [5.807, 11.129, 0.52], [3.971, 1.831, 9.47], [8.487, 13.299, 3.044], [3.77, 6.221, 5.985], [8.338, 11.19, 10.744], [1.788, 8.326, 11.221]]}}, "structure_relaxed_by_dft": {"cubic_cell_side_angstrom": 14.323, "positions_angstrom": {"As": [[1.883, 11.96, 0.807], [14.176, 11.505, 3.746], [1.777, 3.305, 5.572], [13.195, 13.152, 5.436], [2.886, 7.331, 0.712], [9.64, 13.519, 8.441], [12.514, 3.961, 13.959], [10.734, 13.756, 12.696], [3.293, 4.982, 10.856], [8.263, 5.694, 3.074], [13.757, 1.739, 13.766], [3.964, 1.098, 6.871], [12.497, 11.891, 10.079], [3.273, 9.74, 4.193], [10.063, 6.634, 0.779], [6.835, 10.495, 8.795], [0.904, 10.018, 13.979], [13.738, 7.245, 8.949], [2.232, 5.485, 4.453], [4.143, 14.211, 13.815], [1.388, 4.351, 7.817], [11.732, 9.323, 5.55], [8.882, 2.695, 9.574], [4.957, 2.883, 4.22], [13.263, 3.427, 10.476], [9.686, 1.916, 0.789], [6.679, 5.385, 10.866], [2.393, 8.05, 6.962], [0.606, 11.348, 9.956], [10.14, 8.31, 13.367], [10.44, 8.628, 9.913], [3.095, 9.106, 13.21], [14.224, 4.13, 2.652], [6.496, 7.946, 0.937], [8.915, 4.936, 6.706]], "In": [[6.689, 0.748, 2.235], [2.856, 3.524, 0.592], [6.261, 10.598, 12.367], [4.091, 12.963, 9.899], [2.037, 12.552, 6.885], [8.181, 12.51, 0.522], [9.165, 11.764, 4.911], [8.167, 8.549, 6.104], [10.57, 1.319, 5.819]], "Se": [[7.097, 8.083, 12.984], [10.441, 3.857, 5.226], [12.029, 0.265, 3.933], [7.558, 3.111, 7.538], [0.505, 10.559, 7.688], [1.954, 13.37, 13.178], [10.092, 11.562, 13.428], [1.704, 5.631, 13.84], [0.757, 2.588, 11.887], [5.046, 4.657, 9.188], [7.247, 8.124, 8.523], [1.567, 13.56, 9.592], [4.223, 0.928, 3.022], [4.696, 13.115, 7.276], [7.699, 0.862, 14.063], [11.966, 3.897, 1.999], [1.069, 8.649, 1.663], [14.185, 5.639, 10.715], [4.726, 10.33, 10.081], [14.096, 12.749, 1.687], [5.553, 13.633, 11.931], [12.096, 7.786, 0.478], [8.173, 0.434, 9.916], [1.271, 8.561, 4.889], [0.77, 0.267, 5.842], [8.503, 13.998, 6.311], [12.988, 13.204, 12.054], [2.391, 12.012, 4.212], [4.16, 9.67, 6.453], [14.194, 6.018, 6.897], [7.273, 2.909, 3.59], [6.758, 5.488, 1.193], [10.373, 6.811, 11.514], [10.275, 10.463, 7.09], [7.376, 3.16, 11.438], [11.451, 0.75, 8.228], [11.336, 10.771, 3.639], [11.35, 0.213, 0.598], [10.308, 3.311, 13.203], [7.064, 5.936, 5.233], [0.808, 2.029, 1.471], [10.305, 7.449, 4.998], [4.948, 5.435, 12.582], [3.333, 7.216, 9.985], [13.804, 3.275, 4.807], [8.649, 8.111, 2.286], [4.2, 2.2, 13.162], [3.96, 4.725, 2.833], [11.459, 7.096, 8.303], [7.054, 10.296, 4.582], [12.383, 9.647, 11.027], [14.118, 2.618, 8.371], [5.965, 11.218, 0.556], [3.525, 1.9, 8.888], [8.708, 13.541, 2.843], [3.785, 6.128, 6.114], [8.215, 11.116, 10.667], [1.785, 8.308, 11.393]]}}, "run_times": ["melt and quench on a learned NEP in LAMMPS, and an anneal on PET-MAD-S 1.6, 6 runs (98 to 102 atoms): 1,090 to 1,362 s each on 4 vCPUs (AMD EPYC).", "r²SCAN+rVV10 relaxation in VASP, 6 runs (98 to 102 atoms): 430 to 2,048 s each on 16 vCPUs (AMD EPYC, Intel Xeon).", "r²SCAN response to a field in VASP, 3 runs (98 to 102 atoms): 1,438 to 2,798 s each on 16 vCPUs (AMD EPYC, Intel Xeon).", "r²SCAN+rVV10 force constants in VASP, 3 runs (98 to 102 atoms): 467 to 690 s each on 16 vCPUs (AMD EPYC, Intel Xeon).", "r²SCAN+rVV10 elastic constants in VASP, 6 runs (98 to 102 atoms): 616 to 1,414 s each on 16 vCPUs (AMD EPYC, Intel Xeon).", "HSE06 levels in VASP, 4 runs (98 to 102 atoms): 155 to 386 s each on 16 vCPUs (AMD EPYC, Intel Xeon).", "r²SCAN optical spectrum in VASP, 4 runs (98 to 102 atoms): 384 to 873 s each on 16 vCPUs (AMD EPYC, Intel Xeon).", "r²SCAN response to a field in VASP, with no result: 88 s on 16 vCPUs (AMD EPYC)."]}